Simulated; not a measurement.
{"formula": "CeNi2Al5", "space_group": "Immm", "property": "plasma frequency and Fermi velocity", "method": {"name": "r²SCAN", "program": "The DFT code and BoltzTraP2 26.3.1", "known_error": "In our tests on 28 metals, its plasma frequencies missed the measured ones by 13% in the median and were mostly too high, most of all in the magnets Fe and FeSn, at 1.7 and 2.6 times the measured."}, "notes": ["BoltzTraP2 interpolated the bands from 4730 irreducible k-points. The sums over the Fermi surface are at 300 K, without spin–orbit coupling. The plasma frequency is Drude's, unscreened. All electrons are taken to have one mean free path λ, which isn't calculated. Correlations that make electrons heavier are left out.", "These are the figures of the magnetic order that is given, and can change much with that order.", "Where Ce's 4f states lie at the Fermi level, their correlation can make the real velocity and plasma frequency far lower.", "The remaining notes are on the crystal's structure and ground state.", "r²SCAN leaves the 4f electron of trivalent Ce at the Fermi level, which can make an insulator a metal. A partly filled 4f shell has several states in r²SCAN, and a calculation can end in one that is up to 0.1 eV per atom above the lowest.", "r²SCAN can give a metal moments that are too large, or that the real one lacks, and can choose the wrong order."], "values": {"plasma_frequency_eV": 3.74, "rms_fermi_velocity_1e5_m_per_s": 4.83, "resistivity_times_mean_free_path_1e-16_ohm_m2": 18.4, "lowest_plasma_frequency_eV": 3.39, "highest_plasma_frequency_eV": 4.26, "resistivity_times_mean_free_path_along_best_axis_1e-16_ohm_m2": 14.3, "resistivity_times_mean_free_path_along_worst_axis_1e-16_ohm_m2": 24.4}, "structure": {"cell": {"a": 3.983, "b": 7.007, "c": 9.531}, "sites": [["Ce", "2a", 0, 0, 0], ["Ni", "4j", 0.5, 0, 0.2614], ["Al", "2d", 0.5, 0, 0.5], ["Al", "8l", 0, 0.1893, 0.3409]], "relaxed_in": "r²SCAN", "starting_structure": "a measured one from the Crystallography Open Database"}, "ground_state": {"method": "r²SCAN", "program": "dft", "energy_above_hull_meV_per_atom": 0, "magnetic_order": "antiferromagnetic"}, "notes_on_the_results": {"notes": ["The plasma frequency is 4.26 eV along a, 3.50 along c and 3.39 along b, with a root mean square of 3.74. On their own k-mesh, these sums have 0.38 states per eV and atom at the Fermi level.", "The resistivity times λ is 14.3 × 10⁻¹⁶ Ω m² along a, 19.4 along c and 24.4 along b, with a harmonic mean of 18.4."]}, "run_times": {"this_property": ["r²SCAN single point with band energies, 19 runs (16 atoms, 540 k-points, spin-polarised): from 93 s (bands at 320 k-points) to 2.9 min (bands at 526 k-points) on 16 vCPUs (AMD EPYC), summing to 43 min.", "BoltzTraP2, band interpolation and Boltzmann transport, 4 runs (16 atoms, 18 bands): from 4 s (238 irreducible k-points) to 16 s (1,675 irreducible k-points) on 4 vCPUs (AMD EPYC), summing to 31 s.", "BoltzTraP2, band interpolation and Boltzmann transport (16 atoms, 18 bands, 4,730 irreducible k-points): 1.7 min on 32 vCPUs (AMD EPYC).", "Together these used 12 vCPU-hours."]}}